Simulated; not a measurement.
{"material": "amorphous SiO₂/largely crystalline HfO₂ with an oxide layer of 50% Ce and 50% Gd", "family": "dipole layers between amorphous silica and largely crystalline hafnia", "design": {"dopant": "Ce", "codopant": "Gd", "share": 50}, "added_cations_1e14_per_cm2": {"Ce": 3.63, "Gd": 3.63}, "method": "Learned potentials made this structure. NEP89 quenched the two films, and PET-MAD relaxed them, and then, with every mass set to 25 u, melted the middle of the stack at 5000 K, held it at 3200 K for 4.5 ps, cooled it to 1400 K in 9 ps and then to 100 K, and relaxed it. r²SCAN in VASP at 420 eV (PAW, Γ point, dipole correction) then relaxed it for up to 12 steps, towards 0.12 eV/Å. Atoms tagged 0 stayed where the potentials put them, and those tagged 2 moved as one body. A threshold shift is the vacuum step of a blank, which is the same stack with a layer of HfO₂, less this stack's. The learned potential is poor for open 4f shells, so it melted Y in place of Gd, and only the DFT relaxation tells the two apart. There Gd is trivalent, with its 4f electrons held in the core, so their levels are left out of the gap. Our DFT code has no PAW file of Eu, Gd or Yb with 4f in the core, so VASP calculated these cells. The undoped ones are our DFT code's.", "check_against_measurements": "This method missed its check: for six elements, differences between mean shifts were 0.32 V off, where 0.25 was allowed and predicting no change gives 0.44. That supports a large change's direction, and not its size. The other quantities are unchecked. No measured shift was compared for Ce. Measured with Gd alone, in other stacks: about −0.35 V from a cap of unknown dose, though +0.11 V without the gate's silicon overlayer (Caraveo-Frescas et al., Applied Physics Letters, 2012).", "limits": "There is no silicon channel, gate metal or fixed charge, and the layer was put at the interface by hand. The potentials have no explicit long-range electrostatics. PET-MAD's energies favour large dipoles more than r²SCAN's do, so it probably exaggerates differences between layers. The slab's free faces can set its gap. The melt's height is fixed by an assumed volume for each oxide, which the added thickness mostly repeats.", "note": "This is one small glass. Its step scatters from glass to glass by 0.6 to 1.2 V, depending on the layer, so only the mean of many is a prediction. A state's shares are of its weight inside VASP's PAW spheres, and another division would give other shares.", "zero_of_the_shifts": "The blank only adds HfO₂ to HfO₂, which should shift nothing, yet its vacuum step lies 0.26 ± 0.05 V from that of the stack with no layer, for an unknown cause. So the zero of these shifts is unsure by about that much, and those from the blank were mostly more negative than the measured ones.", "threshold_shift_of_all_cells_V": {"mean": -0.372, "standard_error": 0.061, "cells": 125, "mean_from_the_stack_with_no_layer": -0.116}, "r2SCAN": {"vacuum_step_hafnia_less_silica_eV": -1.128, "slab_gap_eV": 1.608, "highest_filled_state_shares": {"O": 0.92, "Si": 0.0, "Hf": 0.04, "Ce": 0.01, "Gd": 0.02}, "lowest_empty_state_shares": {"O": 0.02, "Si": 0.0, "Hf": 0.0, "Ce": 0.98, "Gd": 0.0}, "threshold_shift_V": -0.289, "largest_force_left_eV_per_angstrom": 0.117, "dopants": {"Ce": {"effective_coordination_number": 5.3, "oxygen_bond_angstrom": 2.267, "share_of_its_oxygens_on_Si": 0.68, "share_of_its_oxygens_on_Hf": 0.26}, "Gd": {"effective_coordination_number": 5.56, "oxygen_bond_angstrom": 2.29, "share_of_its_oxygens_on_Si": 0.43, "share_of_its_oxygens_on_Hf": 0.61}}, "Si_O_Si_bridges": 39, "oxygens_on_one_Si": 18, "O_O_bonds": 0}, "structure_from_the_learned_potentials": {"cell_angstrom": [10.5, 10.5, 30.0], "elements": "O O O O O O Si O O O O O Si Si O O Si O O Si O O Si Si O O O Si O Si Si O O O O O Si O O O Si O O Si Si Si O Si Si Si Si Si O O Si Si O O O O O Si O O Si O O O O O O O Hf O Hf Hf O Hf Hf Hf O Hf O O O O O O O Hf Hf O Hf Hf O O O O Hf O O O Hf O O O O Hf O O O O O Hf O O O Hf Hf Hf O Hf O O O Hf Hf O O O O O O O O O O Hf Hf O O O Hf O O O O O O O O O Ce Gd O O Gd Ce O O Ce Gd O O Gd Ce", "tags": "1101110100001111010000111111010101100110101000101111100111111001100000012111212122221221212121112122112121121112211121111222212211221222212111221111111111111111111111", "positions_angstrom": [[8.437, 5.238, 17.039], [6.621, 7.164, 15.874], [5.738, 10.232, 6.61], [5.381, 4.618, 13.863], [0.129, 4.978, 13.778], [5.114, 2.252, 9.819], [6.43, 6.566, 7.838], [9.943, 8.795, 11.635], [1.25, 0.537, 7.723], [0.655, 1.933, 5.602], [3.642, 8.702, 7.048], [6.142, 5.999, 9.36], [8.007, 6.274, 15.876], [5.188, 6.881, 10.339], [10.046, 1.371, 9.443], [6.805, 1.716, 13.967], [0.728, 7.141, 8.239], [2.297, 1.998, 9.705], [9.621, 7.134, 5.692], [8.644, 1.46, 8.577], [10.139, 5.967, 7.996], [3.02, 0.403, 5.93], [5.037, 4.536, 12.251], [9.245, 9.301, 13.006], [1.974, 9.287, 10.879], [7.312, 1.531, 11.416], [5.332, 4.958, 16.628], [4.517, 4.712, 15.253], [0.461, 9.756, 5.497], [6.248, 8.62, 12.568], [0.999, 1.764, 8.759], [4.733, 5.991, 11.584], [2.16, 6.698, 7.586], [0.772, 7.24, 9.856], [6.306, 3.907, 11.407], [4.944, 6.432, 7.124], [1.363, 0.512, 6.106], [7.651, 2.613, 9.232], [7.793, 8.542, 13.066], [7.773, 0.113, 8.351], [3.815, 1.279, 9.804], [8.379, 9.39, 6.18], [1.434, 4.621, 16.301], [7.14, 9.61, 7.238], [4.124, 10.233, 6.987], [3.674, 7.267, 7.759], [8.223, 5.367, 14.527], [10.28, 2.947, 6.587], [0.883, 8.146, 11.186], [9.279, 4.147, 14.139], [8.0, 1.759, 12.852], [6.568, 2.613, 10.446], [5.822, 10.189, 12.557], [0.056, 8.493, 7.643], [9.87, 8.713, 6.191], [5.626, 0.575, 13.943], [8.792, 3.179, 12.892], [1.556, 7.427, 12.508], [5.106, 7.978, 13.518], [3.69, 3.727, 12.069], [9.01, 7.578, 16.14], [9.252, 5.818, 6.64], [8.962, 2.128, 7.125], [5.974, 8.138, 11.026], [2.034, 3.184, 15.884], [9.746, 4.379, 5.996], [3.961, 7.389, 9.354], [6.796, 8.162, 7.901], [7.65, 5.815, 7.045], [4.055, 0.388, 8.481], [0.745, 3.134, 7.903], [3.69, 0.646, 11.265], [5.184, 6.524, 22.973], [10.19, 4.186, 18.638], [4.95, 0.152, 19.044], [8.56, 5.409, 19.158], [5.183, 2.64, 24.446], [6.943, 7.986, 20.352], [3.433, 3.936, 24.076], [1.671, 0.63, 18.571], [1.684, 2.64, 24.448], [6.935, 9.187, 24.074], [10.434, 0.157, 22.688], [6.933, 2.686, 22.492], [7.718, 8.932, 18.656], [5.186, 7.892, 24.444], [5.183, 10.332, 24.498], [3.531, 6.019, 15.04], [3.431, 2.685, 22.491], [5.157, 5.223, 18.629], [3.434, 9.186, 24.074], [3.0, 9.663, 19.342], [6.931, 3.936, 24.076], [10.457, 2.982, 20.38], [1.352, 7.229, 16.694], [3.395, 4.188, 18.582], [3.434, 0.158, 22.684], [6.822, 6.466, 18.969], [8.681, 6.522, 22.974], [10.437, 7.936, 22.487], [0.184, 9.526, 19.148], [10.179, 1.61, 18.79], [10.434, 9.184, 24.075], [1.625, 1.522, 20.627], [3.435, 5.408, 22.687], [8.642, 4.019, 20.67], [8.645, 1.484, 20.853], [1.683, 6.522, 22.972], [3.517, 1.567, 18.726], [5.929, 10.059, 15.144], [5.186, 9.402, 17.48], [8.684, 7.891, 24.445], [8.683, 10.333, 24.503], [6.894, 2.713, 20.343], [9.195, 10.37, 16.947], [7.183, 3.8, 18.624], [10.434, 2.684, 22.494], [8.747, 0.102, 19.304], [10.295, 8.022, 20.466], [3.378, 2.982, 20.254], [8.691, 9.284, 20.856], [5.185, 1.273, 22.973], [3.435, 7.935, 22.489], [1.683, 5.082, 24.499], [5.183, 5.082, 24.5], [10.435, 8.487, 17.274], [1.683, 1.272, 22.976], [8.685, 2.641, 24.449], [5.186, 6.765, 20.892], [5.226, 3.99, 20.315], [8.68, 5.082, 24.502], [6.932, 5.408, 22.686], [1.691, 7.161, 20.701], [6.937, 7.937, 22.488], [1.683, 7.89, 24.443], [6.936, 0.16, 22.686], [1.684, 10.331, 24.501], [3.59, 7.937, 20.281], [10.432, 3.936, 24.078], [3.753, 6.786, 18.612], [5.337, 9.225, 20.381], [8.696, 6.717, 20.836], [8.685, 1.273, 22.977], [10.431, 5.408, 22.688], [6.951, 1.105, 18.842], [10.149, 6.94, 18.735], [4.088, 1.0, 13.896], [5.163, 1.489, 20.8], [1.422, 2.542, 14.497], [1.592, 2.006, 16.924], [9.39, 3.006, 15.309], [1.535, 0.201, 13.291], [1.352, 6.541, 14.611], [1.632, 5.478, 18.36], [10.148, 9.043, 14.327], [1.335, 9.956, 16.862], [7.344, 9.244, 16.533], [4.478, 8.034, 15.774], [1.632, 4.11, 20.426], [3.607, 3.378, 15.473], [0.496, 0.551, 15.093], [2.621, 2.102, 12.708], [9.013, 0.467, 13.117], [2.783, 8.609, 14.73], [8.871, 2.954, 17.316], [3.178, 9.353, 12.625]]}, "structure_after_r2SCAN": {"cell_angstrom": [10.5, 10.5, 30.0], "elements": "O O O O O O Si O O O O O Si Si O O Si O O Si O O Si Si O O O Si O Si Si O O O O O Si O O O Si O O Si Si Si O Si Si Si Si Si O O Si Si O O O O O Si O O Si O O O O O O O Hf O Hf Hf O Hf Hf Hf O Hf O O O O O O O Hf Hf O Hf Hf O O O O Hf O O O Hf O O O O Hf O O O O O Hf O O O Hf Hf Hf O Hf O O O Hf Hf O O O O O O O O O O Hf Hf O O O Hf O O O O O O O O O Ce Gd O O Gd Ce O O Ce Gd O O Gd Ce", "tags": "1101110100001111010000111111010101100110101000101111100111111001100000012111212122221221212121112122112121121112211121111222212211221222212111221111111111111111111111", "positions_angstrom": [[8.249, 4.933, 16.924], [6.502, 6.9, 15.762], [5.738, 10.232, 6.61], [5.339, 4.475, 13.867], [0.056, 4.723, 13.701], [5.073, 2.261, 9.799], [6.43, 6.566, 7.838], [9.813, 8.612, 11.681], [1.25, 0.537, 7.723], [0.655, 1.933, 5.602], [3.642, 8.702, 7.048], [6.142, 5.999, 9.36], [7.874, 5.999, 15.77], [5.148, 6.807, 10.351], [10.046, 1.371, 9.441], [6.657, 1.65, 13.899], [0.728, 7.141, 8.239], [2.277, 1.97, 9.742], [9.621, 7.134, 5.692], [8.644, 1.46, 8.577], [10.139, 5.967, 7.996], [3.02, 0.403, 5.93], [4.999, 4.419, 12.254], [9.124, 9.13, 13.052], [1.843, 9.24, 10.972], [7.197, 1.385, 11.348], [5.186, 4.814, 16.627], [4.437, 4.502, 15.236], [0.461, 9.756, 5.497], [6.146, 8.489, 12.642], [0.999, 1.764, 8.759], [4.665, 5.861, 11.55], [2.16, 6.698, 7.586], [0.75, 7.207, 9.851], [6.294, 3.829, 11.425], [4.944, 6.432, 7.124], [1.363, 0.512, 6.106], [7.652, 2.606, 9.245], [7.675, 8.376, 13.196], [7.773, 0.113, 8.351], [3.815, 1.243, 9.807], [8.379, 9.39, 6.18], [1.366, 4.392, 16.215], [7.14, 9.61, 7.238], [4.124, 10.233, 6.987], [3.674, 7.267, 7.759], [8.14, 5.108, 14.42], [10.28, 2.947, 6.587], [0.788, 8.051, 11.217], [9.207, 3.897, 14.07], [7.867, 1.581, 12.797], [6.537, 2.562, 10.428], [5.749, 10.062, 12.603], [0.056, 8.493, 7.643], [9.87, 8.713, 6.191], [5.47, 0.507, 13.936], [8.734, 2.953, 12.81], [1.448, 7.251, 12.488], [4.989, 7.856, 13.568], [3.669, 3.575, 12.091], [8.919, 7.264, 16.021], [9.252, 5.818, 6.64], [8.962, 2.128, 7.125], [5.932, 8.026, 11.091], [1.984, 2.961, 15.81], [9.746, 4.379, 5.996], [3.961, 7.389, 9.354], [6.796, 8.162, 7.901], [7.65, 5.815, 7.045], [4.055, 0.388, 8.481], [0.745, 3.134, 7.903], [3.678, 0.518, 11.212], [5.033, 6.156, 22.801], [10.006, 3.889, 18.518], [4.827, -0.134, 18.955], [8.411, 5.124, 19.021], [5.032, 2.272, 24.274], [6.809, 7.708, 20.199], [3.282, 3.568, 23.904], [1.554, 0.347, 18.474], [1.533, 2.272, 24.276], [6.784, 8.819, 23.902], [10.283, -0.211, 22.516], [6.783, 2.318, 22.32], [7.415, 8.762, 18.531], [5.035, 7.524, 24.272], [5.032, 9.964, 24.326], [3.399, 5.764, 14.965], [3.281, 2.317, 22.319], [5.048, 4.966, 18.669], [3.283, 8.818, 23.902], [2.877, 9.376, 19.201], [6.78, 3.568, 23.904], [10.284, 2.656, 20.232], [1.257, 7.006, 16.608], [3.295, 3.941, 18.549], [3.283, -0.21, 22.512], [6.715, 6.237, 18.821], [8.531, 6.154, 22.802], [10.286, 7.568, 22.315], [0.053, 9.232, 19.018], [10.049, 1.312, 18.644], [10.283, 8.816, 23.903], [1.473, 1.18, 20.484], [3.284, 5.04, 22.515], [8.476, 3.684, 20.518], [8.505, 1.15, 20.699], [1.532, 6.154, 22.8], [3.406, 1.273, 18.625], [5.733, 10.078, 15.203], [5.009, 9.079, 17.382], [8.533, 7.523, 24.273], [8.532, 9.965, 24.331], [6.744, 2.42, 20.216], [9.049, 10.092, 16.886], [6.926, 3.616, 18.555], [10.284, 2.316, 22.322], [8.61, -0.196, 19.15], [10.151, 7.712, 20.306], [3.229, 2.673, 20.143], [8.547, 8.945, 20.672], [5.034, 0.905, 22.801], [3.284, 7.567, 22.317], [1.532, 4.714, 24.327], [5.032, 4.714, 24.328], [10.312, 8.235, 17.123], [1.533, 0.904, 22.803], [8.534, 2.273, 24.276], [5.012, 6.386, 20.677], [5.067, 3.642, 20.292], [8.529, 4.714, 24.33], [6.781, 5.04, 22.514], [1.545, 6.824, 20.485], [6.786, 7.568, 22.316], [1.532, 7.522, 24.271], [6.785, -0.208, 22.514], [1.534, 9.963, 24.329], [3.444, 7.639, 20.121], [10.282, 3.568, 23.906], [3.632, 6.56, 18.431], [5.169, 8.889, 20.253], [8.56, 6.394, 20.688], [8.535, 0.905, 22.805], [10.28, 5.04, 22.516], [6.843, 0.911, 18.667], [9.936, 6.693, 18.566], [3.923, 0.894, 13.776], [5.051, 1.122, 20.658], [1.358, 2.378, 14.41], [1.534, 1.767, 16.833], [9.306, 2.745, 15.243], [1.417, 0.027, 13.304], [1.261, 6.301, 14.524], [1.489, 5.215, 18.304], [10.028, 8.894, 14.374], [1.185, 9.738, 16.755], [7.202, 8.99, 16.348], [4.272, 7.703, 15.882], [1.466, 3.755, 20.302], [3.571, 3.144, 15.455], [0.376, 0.436, 15.067], [2.404, 1.98, 12.484], [8.847, 0.28, 13.108], [2.662, 8.355, 14.699], [8.586, 2.628, 17.227], [3.111, 9.239, 12.697]]}, "run_times": ["melt and quench of 2 cells with the learned potential PET-MAD, 64 runs (166 atoms): 2,301 to 6,951 s each on 4 vCPUs (AMD EPYC, Intel Xeon).", "r²SCAN relaxation in VASP, 128 runs (166 atoms): 1,410 to 22,341 s each on 16 vCPUs (AMD EPYC, Intel Xeon).", "HSE06 single point in VASP, 4 runs (166 atoms): 1,555 to 2,785 s each on 16 vCPUs (AMD EPYC, Intel Xeon)."]}